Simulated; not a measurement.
{"formula": "K2PdS8O26", "space_group": "P-1", "property": "orbital make-up of the electronic states", "method": {"name": "r²SCAN, with Löwdin's projections of the states", "program": "our DFT code", "known_error": "In our tests on 61 crystals, our DFT code and VASP agreed within 0.05 eV on a centre and 1 point on a share nine times in ten, but another choice of orbitals often changes a share by 10 to 60% of itself, and typically moves a centre by 0.1 eV, or by 0.3 for an early metal's d and 0.7 for a metal's p."}, "notes": ["Our DFT code projects the states on free atoms' orbitals, made orthogonal by Löwdin's method, and our own script averages over energy, so counts and shares are approximate.", "A shell's centre is the mean energy of the middle 80% of its filled states, over all its element's atoms, and its marks are the means around their 10% and 90% points. Its count includes its share of the bonds, so a formally empty shell has one too.", "Energies are from the valence-band top, and states are counted down to −12 eV, or −17 for K 3p. A shell may have gaps between its marks, so its centre is a mean and needn't be a level. Weight in a distant band can pull a mark far out, and the centre too.", "The shares of the highest filled and the lowest empty state are means over any states that are degenerate with them. Those within 0.3 eV can differ, since a flatter band nearby can outweigh that state.", "The rest of the states lies in shells that aren't named, such as most elements' outer s, or in no orbital, as between the atoms. Most metals' empty p shells aren't projected on, so their neighbours' counts and shares take in part of that weight.", "The remaining notes are on the crystal's structure and ground state.", "In our tests on compounds of Rh, Ir, Pd, Pt or Au with oxygen or a halogen, the gap in r²SCAN was typically 30 to 50% narrower than HSE06's, which may itself be too wide."], "caution": "Some of these results are doubtful; see the notes after them.", "structure": {"cell": {"a": 7.427, "b": 8.743, "c": 8.993, "alpha": 79.04, "beta": 90.18, "gamma": 71.87}, "sites": [["K", "2i", 0.3737, 0.7329, 0.6461], ["Pd", "1a", 0, 0, 0], ["S", "2i", 0.1292, 0.6838, 0.2725], ["S", "2i", 0.1706, 0.1741, 0.2048], ["S", "2i", 0.2784, 0.2205, 0.6884], ["S", "2i", 0.3752, 0.3071, 0.9675], ["O", "2i", 0.0207, 0.7535, 0.7623], ["O", "2i", 0.083, 0.3573, 0.6822], ["O", "2i", 0.089, 0.7616, 0.1097], ["O", "2i", 0.149, 0.7863, 0.373], ["O", "2i", 0.1937, 0.3291, 0.0588], ["O", "2i", 0.2041, 0.0348, 0.1252], ["O", "2i", 0.2538, 0.5194, 0.2939], ["O", "2i", 0.2574, 0.071, 0.6653], ["O", "2i", 0.3219, 0.1457, 0.3146], ["O", "2i", 0.3547, 0.46, 0.87], ["O", "2i", 0.3505, 0.1766, 0.8672], ["O", "2i", 0.4009, 0.2956, 0.605], ["O", "2i", 0.4578, 0.7813, 0.9375]], "relaxed_in": "r²SCAN", "starting_structure": "a calculated one from the Materials Project"}, "values": {"filled_shells": {"K 3p": {"electrons_per_atom": 6.0, "centre_eV": -11.31, "lower_mark_eV": -11.4, "upper_mark_eV": -11.2}, "Pd 4d": {"electrons_per_atom": 8.6, "centre_eV": -1.15, "lower_mark_eV": -5.3, "upper_mark_eV": 0.0}, "S 3p": {"electrons_per_atom": 1.3, "centre_eV": -7.17, "lower_mark_eV": -11.3, "upper_mark_eV": -3.9}, "O 2p": {"electrons_per_atom": 4.7, "centre_eV": -4.01, "lower_mark_eV": -7.9, "upper_mark_eV": -1.8}}, "shares_within_0.3_eV_of_the_valence_band_top_percent": {"Pd 4d": 72, "O 2p": 20, "the rest": 7}, "shares_within_0.3_eV_of_the_conduction_band_bottom_percent": {"Pd 4d": 56, "O 2p": 32, "S 3p": 2, "the rest": 10}, "shares_of_the_highest_filled_state_percent": {"Pd 4d": 73, "O 2p": 20, "the rest": 7}, "shares_of_the_lowest_empty_state_percent": {"Pd 4d": 56, "O 2p": 32, "S 3p": 2, "the rest": 10}}, "ground_state": {"method": "r²SCAN", "program": "our DFT code", "energy_above_hull_meV_per_atom": 0, "magnetic_order": "none"}, "notes_on_the_results": {"notes": ["What a shell has below the lowest energy that is counted, as in the 2s bands of N, O and F, is left out, so its count can be short. That limit may run through a band here, so the marks and centres of S 3p may depend on it.", "The highest energy at which K 3p holds most of the states is −11.19 eV, with no empty range between that and the next filled states.", "The remaining notes are on the crystal's structure and ground state.", "The crystal's relaxation moved far from the starting structure."]}, "run_times": {"this_property": ["Our DFT code, r²SCAN single point with density of states (37 atoms, 36 k-points, 392-point k-mesh for the density of states): 88 s on 16 vCPUs (AMD EPYC)."]}}